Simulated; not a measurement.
{"formula": "SrCrF4", "space_group": "I4/mcm", "property": "magnetocrystalline anisotropy and orbital moments", "method": {"name": "r²SCAN with spin–orbit coupling, in the projected form, by second variation, without the spins' canting", "program": "dft", "known_error": "Our tests hardly cover such a crystal, and so don't give its error. r²SCAN has no unique form for spins that can tilt. On 60 random magnets with small cells, in the DFT code but with older PAW data and coarser k-meshes, the spin–orbit part in its multicollinear form, which we trust less, differed from the projected form's by a median of 21%, and had the other sign for 6."}, "notes": ["These values belong to the calculated collinear order, which may well not be the real one, and another order would have others.", "The anisotropy is for 0 K, and includes the dipolar energy. We haven't tested the orbital moments against measurements.", "The remaining notes are on the crystal's structure and ground state.", "In our tests on five chlorides and bromides, the gap in r²SCAN with a U was up to 1.5 eV too narrow. We have tested no fluoride, whose gap may be several eV too narrow.", "r²SCAN+U can choose the wrong magnetic order, or give one to a crystal that really has none."], "caution": "Some of these results are doubtful; see the notes after them.", "values": {"anisotropy_constant_MJ_per_m3": -0.41, "anisotropy_energy_meV_per_magnetic_atom": -0.22, "easy_plane_at_right_angles_to": "c", "direction_is_clear_of_the_known_error": null, "field_that_turns_it_out_of_the_plane_T": 1.9, "spin_magnetisation_T": 0.53, "orbital_moments_μB": {"spins along c": {"Cr": -0.01}, "spins along a": {"Cr": -0.021}}}, "structure": {"cell": {"a": 5.688, "c": 10.876}, "sites": [["Sr", "4a", 0, 0, 0.25], ["Cr", "4d", 0, 0.5, 0], ["F", "16l", 0.176, 0.676, 0.126]], "relaxed_in": "r²SCAN+U (U = 1 eV on Cr)", "starting_structure": "a measured one from the Crystallography Open Database"}, "ground_state": {"method": "r²SCAN+U", "program": "dft", "energy_above_hull_meV_per_atom": 0, "magnetic_order": "ferromagnetic", "kind_of_order_is_decided_in_this_method": false}, "notes_on_the_results": {"notes": ["These values may be far off, even in sign, since it is an insulator whose Cr has 4 of one spin's d orbitals, and none of the other's, over 80% full.", "Spin–orbit coupling is added to the collinear state by second variation. In r²SCAN the spin moments within atomic spheres are Cr 3.05 μB. This calculation leaves out the U, so its moments and gap differ from the ground state's. Without spin–orbit coupling, and on a rough k-mesh, the gap is about 2.7 eV.", "The spins come out lying in the plane at right angles to c. Along c they cost 0.224 meV per magnetic atom more, so K = −0.41 MJ/m³. In our tests on insulators semilocal functionals have missed by as much as this K, so which direction is easiest is in some doubt.", "In meV per magnetic atom, the energy along a less that along c is made of −0.200 from spin–orbit coupling in second variation and −0.024 from the dipolar fields between the atoms (without a sample's shape). Half the change in each element's spin–orbit energy is Sr −0.001, Cr −0.204, F +0.004. That splits what two elements cause together equally between them, and would add up to the first part if second order were exact.", "Orbital moments are means over a site's atoms, projected on orthogonalised (Löwdin) atomic orbitals, in second variation, and positive where parallel to the atom's spin.", "As a magnet it has no easy axis, and so no magnetic hardness.", "The dipolar part is summed over the spin density of the run without spin–orbit coupling. It leaves out each atom's field on itself, taking an atom to be all the points that lie nearest to it. With touching spheres as the atoms, it would be −0.045 meV per magnetic atom, in place of −0.024.", "In its projected form, r²SCAN sees the spin density only along the direction that is being tested, so a tilt of the spins away from that direction has no exchange field. Symmetry lets the spins cant when they lie along some of these directions. The projected form leaves out the energy of that canting, which can exceed the whole anisotropy, and reverse its sign. Second variation in the multicollinear form, which includes canting but can also give an ion a false anisotropy, above all one of spin ½, would make the whole energy along a less that along c −0.189 meV per magnetic atom, in place of −0.224.", "The finest k-mesh has 600 points, with a smearing of 0.05 eV. The directions are compared by their free energies at that smearing. The PAW data and the cutoff, of 627 eV, are the defaults of the DFT code.", "The remaining notes are on the crystal's structure and ground state.", "Learned potentials relaxed some other structures of this formula and put them higher, and DFT didn't calculate them, so one may still be lower.", "The lowest calculated mixture of competing phases rests on the fitted energy of Cr, with which that metal's compounds are usually off by 0.1 eV for each of its atoms, and seldom by over 0.3. Alloys and other metal-rich compounds of Cr are left out in r²SCAN+U, and one of them might lower the mixture.", "The magnetic order is undecided, since the lowest states are too close to rank with confidence.", "The gap depends on the order: in r²SCAN+U and on the same k-points, another state, with opposed spins and no net moment, has a gap that is 0.18 eV wider."]}, "run_times": {"this_property": ["r²SCAN single point (12 atoms, 75 k-points, spin-polarised): 28 s on 4 vCPUs (Intel Xeon).", "NumPy and SciPy, dipolar sum over the spin density: 16 s on 4 vCPUs (Intel Xeon).", "r²SCAN single point with force-theorem magnetic anisotropy, continued from the converged state, 2 runs (12 atoms, 75 k-points, 600-point k-mesh for the non-self-consistent bands, spin-polarised): 3.1 to 4.3 min each on 4 vCPUs (Intel Xeon).", "Together these used 33 vCPU-minutes."]}}